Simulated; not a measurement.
{"subject": "Segregation of Nb to the coincidence interface of Mo(110) with Ta-terminated WC-type TaN(0001)", "series": ["Guests at the coincidence interface of Mo(110) with Ta-terminated WC-type TaN(0001), in which the guest changes", "Nb at the interfaces of Mo (bcc), in which the other material or the faces that meet changes"], "method": "Plane-wave PAW r²SCAN, at a cutoff of 510 eV, with no spin–orbit coupling, zero-point energy or entropy. The periodic cell has 188 sites and one guest for every 1.05 nm² of the interface, 7.7 Å from its images. Its size is fixed, and its second interface, whose atoms are held, is 13.5 Å away across the Mo. The learned potential PET-MAD proposed forms at the interface from 45 starts. r²SCAN relaxed 13 of those forms, mostly the likeliest to be lowest. The perfect crystal, in a cell of 128 sites, was searched likewise. The starts had the guest both on sites and in holes, and an atom that it replaces goes to the perfect crystal. A guest beside a vacancy wasn't tried, and a large one may lie lower there. Nor was it tried on the sites of the TaN or inside that, where it may lie lower. Relaxations ran to 0.015 eV/Å, looser than the program's default, on 3 k-points with a Gaussian smearing of 0.25 eV. Each energy is a single point on 23 k-points, at a smearing of 0.15 eV, with a search for lower electronic states, extrapolated to no smearing. In those the program solves a few k-points and interpolates to the rest, which isn't its default, and the search's trials take a coarser mesh. The other cells' meshes are about as dense. The other methods are such single points on r²SCAN's lowest structures, scaled to their own volume of Mo: PBEsol (480 eV, lengths × 0.9932) and RPBE (480 eV, lengths × 1.008). Neighbours are an element's atoms up to 1.25 times as far as its nearest. A segregation energy is a form's energy less that of the guest's lowest form in the perfect crystal, so a negative one means that the interface binds it. Whether the guest would dissolve or precipitate isn't tested.", "known_errors": "In our tests on 6 cases at interfaces, twice the area moved the lowest segregation energy by 0.04 eV on average (8% of the mean size, and at most 0.11 eV), and the change in the work of separation by 0.07 eV on average (8% of the mean size, and at most 0.18 eV). Harder searches on other potentials found a form over 0.05 eV lower, in the bulk or at the interface, in none of 20 random cases, and on the faces in 4 of 20. None of those tests had a compound wire or SiO2. ", "lab_check": "Too few measurements could be compared to pass or fail our segregation energies at interfaces. Against the only one, a loosely measured enthalpy at Al's interface with Al₂O₃, r²SCAN bound the guest too weakly, by 57% of the measured size.", "clean_interface": {"method": "r²SCAN", "surface_cells_of_wire_and_partner": [15, 14], "angle_between_their_shortest_lattice_vectors_deg": 0.4, "wire_strain_percent": 0, "partner_principal_strains_percent": [1.4, -0.7], "wire_thickness_A": 13.5, "partner_thickness_A": 11.0, "wire_atoms_in_a_full_layer": 15, "wire_atoms_added_at_the_interface": 0, "wires_outer_layers": [{"atoms": 15, "spacing_from_the_partners_first_layer_A": 2.37}], "pairs_across_the_interface": {"Mo-N": {"shortest_A": 3.87}, "Mo-Ta": {"shortest_A": 2.72, "within_3.89_A": {"pairs_per_nm2": 53.2, "mean_A": 3.09}}}, "work_of_separation_J_m2": 5.8, "work_of_parting_one_layer_within_the_wire_J_m2": 6.04, "found_by": "learned potentials' searches over translations and the number of the wire's atoms, with the lowest forms relaxed in r²SCAN. The orientation and termination were chosen, and the interface was kept sharp."}, "in_the_perfect_crystal": [{"form": "in place of Mo", "r²SCAN": {"site_without_the_guest": {"neighbours": "14 Mo at a mean 2.91 Å", "Voronoi_volume_A3": 15.6}, "guest_to_neighbours_A": {"Mo": [2.75, 2.75, 2.75, 2.75, 2.75, 2.75, 2.75, 2.75, 3.16, 3.16, 3.16, 3.16, 3.16, 3.16]}, "guest_Voronoi_volume_A3": 15.9, "largest_move_of_the_host_A": 0.02, "guest_Bader_charge_e": 0.69, "guest_Hirshfeld_moment_muB": 0.0}, "PBEsol": {"guest_Hirshfeld_moment_muB": 0.0}, "RPBE": {"guest_Hirshfeld_moment_muB": 0.0}}], "at_the_interface": [{"form": "in place of Mo, 3.4 Å from the plane", "such_places_per_nm2": 0.95, "r²SCAN": {"site_without_the_guest": {"neighbours": "14 Mo at a mean 2.91 Å", "Voronoi_volume_A3": 15.7}, "guest_to_neighbours_A": {"Mo": [2.71, 2.74, 2.75, 2.75, 2.75, 2.76, 2.76, 2.77, 3.14, 3.15, 3.18, 3.18, 3.18, 3.19]}, "guest_Voronoi_volume_A3": 16.0, "largest_move_of_the_host_A": 0.03, "guest_Bader_charge_e": 0.69, "guest_Hirshfeld_moment_muB": 0.0, "segregation_energy_eV": 0.04}, "PBEsol": {"guest_Hirshfeld_moment_muB": 0.0}, "RPBE": {"guest_Hirshfeld_moment_muB": 0.0}}, {"form": "in place of Mo, 3.4 Å from the plane (the tightest site)", "such_places_per_nm2": 0.95, "r²SCAN": {"site_without_the_guest": {"neighbours": "14 Mo at a mean 2.91 Å", "Voronoi_volume_A3": 15.6}, "guest_to_neighbours_A": {"Mo": [2.69, 2.74, 2.75, 2.75, 2.75, 2.76, 2.77, 2.78, 3.14, 3.15, 3.16, 3.17, 3.17, 3.18]}, "guest_Voronoi_volume_A3": 15.9, "largest_move_of_the_host_A": 0.03, "guest_Bader_charge_e": 0.7, "guest_Hirshfeld_moment_muB": 0.0, "segregation_energy_eV": 0.04}}, {"form": "in place of Mo, 3.4 Å from the plane", "such_places_per_nm2": 0.95, "r²SCAN": {"site_without_the_guest": {"neighbours": "14 Mo at a mean 2.92 Å", "Voronoi_volume_A3": 15.7}, "guest_to_neighbours_A": {"Mo": [2.72, 2.74, 2.74, 2.74, 2.75, 2.76, 2.77, 2.77, 3.14, 3.14, 3.18, 3.18, 3.2, 3.2]}, "guest_Voronoi_volume_A3": 16.0, "largest_move_of_the_host_A": 0.03, "guest_Bader_charge_e": 0.69, "guest_Hirshfeld_moment_muB": 0.0, "segregation_energy_eV": 0.04}}, {"form": "in place of Mo, 3.4 Å from the plane", "such_places_per_nm2": 0.95, "r²SCAN": {"site_without_the_guest": {"neighbours": "14 Mo at a mean 2.92 Å", "Voronoi_volume_A3": 15.7}, "guest_to_neighbours_A": {"Mo": [2.72, 2.74, 2.74, 2.74, 2.75, 2.76, 2.76, 2.77, 3.14, 3.14, 3.18, 3.18, 3.19, 3.19]}, "guest_Voronoi_volume_A3": 16.0, "largest_move_of_the_host_A": 0.03, "guest_Bader_charge_e": 0.69, "guest_Hirshfeld_moment_muB": 0.0, "segregation_energy_eV": 0.05}}, {"form": "in place of Mo, 3.4 Å from the plane", "such_places_per_nm2": 0.95, "r²SCAN": {"site_without_the_guest": {"neighbours": "14 Mo at a mean 2.91 Å", "Voronoi_volume_A3": 15.6}, "guest_to_neighbours_A": {"Mo": [2.68, 2.74, 2.75, 2.75, 2.75, 2.76, 2.77, 2.79, 3.13, 3.15, 3.16, 3.16, 3.17, 3.17]}, "guest_Voronoi_volume_A3": 15.9, "largest_move_of_the_host_A": 0.03, "guest_Bader_charge_e": 0.7, "guest_Hirshfeld_moment_muB": 0.0, "segregation_energy_eV": 0.05}}, {"form": "in place of Mo, 3.4 Å from the plane", "such_places_per_nm2": 0.95, "r²SCAN": {"site_without_the_guest": {"neighbours": "14 Mo at a mean 2.91 Å", "Voronoi_volume_A3": 15.6}, "guest_to_neighbours_A": {"Mo": [2.7, 2.74, 2.75, 2.75, 2.75, 2.75, 2.77, 2.77, 3.14, 3.15, 3.17, 3.17, 3.17, 3.18]}, "guest_Voronoi_volume_A3": 15.9, "largest_move_of_the_host_A": 0.03, "guest_Bader_charge_e": 0.69, "guest_Hirshfeld_moment_muB": 0.0, "segregation_energy_eV": 0.05}}, {"form": "in place of Mo, 1.2 Å from the plane (the roomiest site)", "such_places_per_nm2": 0.95, "r²SCAN": {"site_without_the_guest": {"neighbours": "10 Mo at a mean 2.92 Å and 4 Ta at a mean 3.14 Å", "Voronoi_volume_A3": 16.6}, "guest_to_neighbours_A": {"Mo": [2.74, 2.75, 2.76, 2.77, 2.78, 2.79, 3.15, 3.17, 3.2, 3.22], "Ta": [2.83, 2.87, 3.43, 3.48]}, "guest_Voronoi_volume_A3": 17.0, "largest_move_of_the_host_A": 0.05, "guest_Bader_charge_e": 0.61, "guest_Hirshfeld_moment_muB": 0.0, "segregation_energy_eV": 0.12}}], "lowest_form": {"segregation_energy_eV": {"r²SCAN": 0.04, "PBEsol": 0.04, "RPBE": 0.04}, "agreement": "In r²SCAN, PBEsol and RPBE the value is within 0.05 eV of zero."}, "cohesion": {"method": "The cell is parted between its two materials by 13 Å of vacuum, with a dipole correction, and relaxed. The change in the work of separation is the guest's energy on the faces less that in its lowest form at the interface (Rice and Wang's measure), so a positive one strengthens it and a negative one embrittles it. This is ideal brittle parting, with no plasticity, and it matters only as far as the guest gathers there. r²SCAN relaxed 4 of the potential's forms on the faces. The two materials stay joined at the cell's second interface.", "lab_check": "This sort missed its lab check, of the sign of a guest's effect on adhesion. With the guest in the lowest form that counted on either face, r²SCAN (in some cases r²SCAN+rVV10) had the right sign in 12 of 13 cases where it lowers a measured adhesion, and in 6 of 11 where it raises one (3 of 11 before we found values on oxides' faces unsound, and stopped counting them). With the guest kept on the wire's face those were 9 of 13 and 9 of 11. Most of the measurements are loose, and a bare face can be far more reactive than a real one.", "doubts": ["Some of these results are doubtful; see the notes after them."], "with_the_guest_on_the_face_of_the_wire": {"form": "in place of Mo, in the outermost plane of the face of Mo", "r²SCAN": {"site_without_the_guest": {"neighbours": "10 Mo at a mean 2.87 Å"}, "guest_to_neighbours_A": {"Mo": [2.75, 2.76, 2.76, 2.77, 2.77, 2.77, 3.16, 3.16, 3.16, 3.16]}, "largest_move_of_the_host_A": 0.05, "guest_Bader_charge_e": 0.52, "guest_Hirshfeld_moment_muB": 0.0, "change_in_work_function_eV": -0.01, "segregation_energy_eV": -0.2}, "PBEsol": {"guest_Hirshfeld_moment_muB": 0.0}, "RPBE": {"guest_Hirshfeld_moment_muB": 0.0}, "change_in_work_of_separation_eV_per_guest": {"r²SCAN": -0.24, "PBEsol": -0.24, "RPBE": -0.2}, "at_this_coverage": {"r²SCAN": {"J_m2": -0.04, "percent_of_the_clean_work": -0.6}}, "agreement": "The methods agree on the sign. In r²SCAN, PBEsol and RPBE it lowers the work of separation of the interface. They span 0.04 eV, or 17% of the largest."}, "with_the_guest_on_the_face_of_the_other_material": {"form": "added, 2.0 Å beyond the outermost plane of the face of TaN", "r²SCAN": {"guest_to_neighbours_A": {"Ta": [2.69, 2.7, 2.72]}, "largest_move_of_the_host_A": 0.05, "guest_Bader_charge_e": -0.16, "guest_Hirshfeld_moment_muB": 1.76, "change_in_work_function_eV": -0.89, "segregation_energy_eV": 0.86}, "PBEsol": {"guest_Hirshfeld_moment_muB": 1.01}, "RPBE": {"guest_Hirshfeld_moment_muB": 1.33}, "change_in_work_of_separation_eV_per_guest": {"r²SCAN": 0.82, "PBEsol": 1.48, "RPBE": 1.05}, "at_this_coverage": {"r²SCAN": {"J_m2": 0.12, "percent_of_the_clean_work": 2.2}}, "agreement": "The methods agree on the sign. In r²SCAN, PBEsol and RPBE it raises the work of this parting, which isn't the easiest. They span 0.66 eV, or 45% of the largest."}, "notes_on_the_results": {"doubts": ["In r²SCAN, on the faces, the cell without the guest is magnetic, which may be an artefact."]}}, "structure": {"about": "The lowest form at the interface, relaxed in r²SCAN, in Å, from the guest outwards. The interface is normal to z.", "cell": [[0.0, 7.718, 0.0], [-13.643, 0.0, 0.0], [-0.869, -1.413, 24.556]], "atoms": "Nb 0.00 0.00 0.00; Mo -0.93 -1.20 2.24; Mo 2.74 -0.03 -0.02; Mo -0.92 2.59 -0.01; Mo -2.75 0.01 -0.04; Mo 0.92 -2.60 0.00; Mo 0.92 1.30 2.25; Mo 0.91 1.28 -2.27; Mo -0.91 -1.30 -2.27; Mo 1.82 2.56 0.00; Mo -1.82 -2.57 -0.03; Mo -1.82 1.28 -2.26; Mo 1.82 -1.30 -2.26; Mo -1.83 1.39 2.20; Mo 1.84 -1.34 2.24; Mo -3.64 -1.24 2.15; Mo 0.00 -3.81 2.24; Mo 3.65 1.17 2.20; Mo 3.63 1.27 -2.27; Mo 0.00 3.85 -2.25; Mo 3.63 -2.61 -0.03; Mo -3.65 2.58 -0.05; Mo -3.64 -1.30 -2.27; Mo 0.00 0.00 -4.51; Ta -0.05 0.15 4.56; Mo -2.74 -3.77 2.16; Mo 4.54 2.54 -0.05; Mo -4.56 1.29 2.17; Mo 2.72 3.84 -2.26; Mo 4.55 -1.42 2.17; Mo -2.73 3.85 -2.27; Mo 4.53 -1.31 -2.28; Mo -4.56 -2.58 -0.07; Mo -4.55 1.27 -2.28; Mo -2.72 -0.01 -4.50; Mo -0.91 2.57 -4.50; Mo 2.72 -0.01 -4.52; Mo 0.91 -2.58 -4.51; Mo 2.75 -3.95 2.23; Ta 0.92 -2.55 4.56; Ta 2.85 -0.22 4.56; Ta -1.99 -2.12 4.55; Mo 5.44 -0.04 -0.06; Mo -5.46 -0.01 -0.09; Ta -1.02 2.86 4.56; Ta -2.98 0.65 4.56; Mo -1.81 -2.58 -4.49; Mo 1.81 2.56 -4.51; Ta 1.88 2.47 4.56; N 1.24 -0.87 6.04; N -1.69 -0.38 6.02; N 0.27 1.86 6.04; Mo -3.64 2.56 -4.49; Mo 3.62 -2.59 -4.52; Ta 3.82 -2.93 4.56; Mo 6.34 1.21 2.13; N -0.71 -3.12 6.03; Mo 6.35 1.27 -2.28; Mo -6.37 2.54 -0.08; Mo -6.39 -1.33 2.16; Mo 6.36 -2.61 -0.07; Mo 4.53 2.55 -4.52; Ta -4.95 -1.45 4.57; Mo -4.56 -2.58 -4.49; Mo -6.38 -1.30 -2.28; Mo -0.91 -1.28 -6.73; Ta 4.79 2.05 4.56; Mo 0.91 1.29 -6.75; Ta -3.97 3.45 4.57; N 3.18 1.39 6.04; N -2.66 2.38 6.01; Mo 5.44 3.84 -2.28; Mo -5.47 3.84 -2.28; Mo -5.47 -3.89 2.19; Mo 5.44 -3.97 2.13; Mo 5.44 -0.02 -4.51; Mo -5.47 -0.01 -4.49; Mo -1.82 1.30 -6.72; Mo 1.82 -1.29 -6.76; N 2.21 -3.59 6.04; Ta 5.76 -0.72 4.57; N 4.15 -1.34 6.05; Ta -0.07 0.22 7.46; N -3.64 -2.57 6.02; N -4.63 0.23 6.03; Ta -5.93 1.38 4.58; Mo -3.64 -1.29 -6.68; Mo 0.01 3.87 -6.74; Mo 3.63 1.26 -6.76; Ta 0.90 -2.52 7.46; Ta -2.02 -2.00 7.45; Ta 2.85 -0.28 7.46; Ta -3.00 0.76 7.45; Ta 1.88 2.46 7.46; Ta -1.05 2.96 7.45; Mo -4.55 1.27 -6.69; Mo -2.74 3.86 -6.70; Mo 6.35 -2.60 -4.51; Mo -6.38 2.55 -4.50; Mo 4.53 -1.32 -6.75; Mo 2.72 3.85 -6.77; N 6.09 0.86 6.05; N -5.61 3.02 6.04; Ta 3.82 -3.03 7.46; N 5.12 -4.09 6.05; Mo -0.01 0.10 -8.97; Ta -6.91 -3.52 4.58; N 1.23 -0.87 8.90; Ta -4.95 -1.41 7.45; N -1.69 -0.34 8.90; Ta 4.80 1.94 7.46; N 0.25 1.87 8.90; N -6.58 -1.91 6.05; Mo -2.73 0.01 -8.92; Mo 6.35 1.25 -6.72; Mo -6.37 -1.32 -6.71; Mo -0.91 2.67 -8.93; Mo 0.90 -2.50 -8.99; Mo 2.73 -0.01 -9.00; Ta -3.97 -4.19 7.45; Mo -1.81 -2.51 -8.91; Mo -5.46 3.83 -6.70; N -0.72 -3.10 8.90; Mo 5.44 3.82 -6.73; Ta 5.77 -0.82 7.46; Mo 1.82 2.61 -9.00; N 3.18 1.37 8.90; N -2.67 2.42 8.90; Ta -5.92 1.36 7.46; N 2.20 -3.61 8.90; N 4.15 -1.38 8.90; N -3.64 -2.53 8.90; Mo -3.65 2.55 -8.95; N -4.62 0.24 8.90; Mo 3.65 -2.63 -9.00; Ta -0.07 0.21 10.35; Mo 4.56 2.47 -8.98; Mo -4.57 -2.61 -8.94; Mo -5.48 -0.06 -8.91; Mo 5.47 -0.12 -8.95; Ta 0.90 -2.53 10.34; Ta -2.02 -2.00 10.35; Ta 2.85 -0.29 10.34; Ta -6.90 -3.58 7.46; Ta 1.88 2.45 10.34; Ta -3.00 0.76 10.34; Ta -1.05 2.96 10.35; N 6.10 0.83 8.90; N -5.59 3.01 8.90; N 5.12 -4.13 8.90; N -6.57 -1.93 8.90; Mo -6.39 2.48 -8.89; Mo 6.36 -2.69 -8.92; Ta -1.13 -0.70 -11.32; Ta 3.82 -3.03 10.34; Ta 0.83 1.53 -11.31; Ta 1.79 -1.17 -11.32; Ta -4.95 -1.41 10.34; Ta 4.80 1.94 10.34; Ta -2.12 2.08 -11.33; Ta -3.97 -4.18 10.34; N 1.24 -0.88 11.76; Ta 5.77 -0.82 10.34; N -1.69 -0.38 11.78; N 0.27 1.85 11.77; Ta 3.72 1.15 -11.32; Ta -5.92 1.37 10.34; Ta -4.08 0.01 -11.34; Ta -3.10 -2.82 -11.33; Ta -0.15 4.26 -11.31; N -0.71 -3.13 11.78; N 3.18 1.38 11.76; Ta 2.76 3.85 -11.32; N -2.67 2.39 11.78; Ta 4.69 -1.55 -11.32; N 2.21 -3.61 11.76; N 4.16 -1.35 11.75; N -3.65 -2.55 11.77; N -4.63 0.25 11.76; Ta -5.06 2.83 -11.34; Ta -6.90 -3.58 10.34; Ta -6.04 -2.08 -11.33; Ta 5.66 3.45 -11.32; Ta 6.63 0.70 -11.32; N 6.09 0.87 11.75; N -5.61 3.04 11.75; N 5.12 -4.10 11.75; N -6.58 -1.90 11.75"}, "run_times": ["relaxations with the learned potential PET-MAD, which propose the guest's sites, 3 runs (128 to 188 atoms): 146 to 210 s each on 16 vCPUs (AMD EPYC, Intel Xeon).", "r²SCAN relaxation, 4 runs (128 to 129 atoms): 151 to 882 s each on 8 vCPUs (AMD EPYC).", "r²SCAN single point, with a search for lower electronic states, in the DFT code, 2 runs (128 to 188 atoms): 35 to 348 s each on one H200.", "r²SCAN single point, with a search for lower electronic states, in the DFT code, 9 runs (128 to 188 atoms): 587 to 4,985 s each on 16 vCPUs (AMD EPYC, Intel Xeon).", "PBEsol stresses of the perfect crystal, for its lattice, in the DFT code (1 atoms): 5 s on 16 vCPUs (AMD EPYC).", "PBEsol single point, with a search for lower electronic states, in the DFT code, 3 runs (128 to 188 atoms): 36 to 40 s each on one H200.", "PBEsol single point, with a search for lower electronic states, in the DFT code, 2 runs (128 to 188 atoms): 269 to 804 s each on 16 vCPUs (AMD EPYC, Intel Xeon).", "RPBE stresses of the perfect crystal, for its lattice, in the DFT code (1 atoms): 4 s on 16 vCPUs (AMD EPYC).", "RPBE single point, with a search for lower electronic states, in the DFT code, 3 runs (128 to 188 atoms): 20 to 45 s each on one H200.", "RPBE single point, with a search for lower electronic states, in the DFT code, 2 runs (128 to 188 atoms): 164 to 702 s each on 16 vCPUs (AMD EPYC).", "r²SCAN relaxation, 21 runs (188 to 189 atoms): 261 to 2,168 s each on 16 vCPUs (AMD EPYC, AMD EPYC 9755, Intel Xeon, Intel Xeon 6975P-C).", "r²SCAN single point, with a search for lower electronic states, in the DFT code, 3 runs (188 to 189 atoms): 2,608 to 7,551 s each on 32 vCPUs (Intel Xeon).", "r²SCAN relaxation (189 atoms): 50 s on one H100.", "r²SCAN single point, with a search for lower electronic states, in the DFT code (189 atoms): 157 s on one H100.", "PBEsol single point, with a search for lower electronic states, in the DFT code, 3 runs (188 to 189 atoms): 40 to 55 s each on one H100.", "RPBE single point, with a search for lower electronic states, in the DFT code, 3 runs (188 to 189 atoms): 54 to 65 s each on one H100."]}